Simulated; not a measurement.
{"material": "amorphous SiO₂/largely crystalline HfO₂ with an oxide layer of 75% Y and 25% Mg", "family": "dipole layers between amorphous silica and largely crystalline hafnia", "design": {"dopant": "Mg", "codopant": "Y", "share": 75}, "added_cations_1e14_per_cm2": {"Mg": 1.81, "Y": 5.44}, "method": "Learned potentials made this structure. NEP89 quenched the two films, and PET-MAD relaxed them, and then, with every mass set to 25 u, melted the middle of the stack at 5000 K, held it at 3200 K for 4.5 ps, cooled it to 1400 K in 9 ps and then to 100 K, and relaxed it. r²SCAN at 500 eV (PAW, Γ point, dipole correction) then relaxed it for up to 12 steps, towards 0.12 eV/Å. Atoms tagged 0 stayed where the potentials put them, and those tagged 2 moved as one body. The undoped stacks' and crystalline oxides' values were calculated beforehand in the DFT code, with the same PAW files. A threshold shift is the vacuum step of a blank, which is the same stack with a layer of HfO₂, less this stack's.", "check_against_measurements": "This method missed its check: for six elements, differences between mean shifts were 0.32 V off, where 0.25 was allowed and predicting no change gives 0.44. That supports a large change's direction, and not its size. The other quantities are unchecked. Measured with Y alone, in other stacks: −0.14 V for 0.1 nm of its oxide, and −0.22 V for 0.7 nm (Zheng et al., IEEE Transactions on Electron Devices, 2022).", "limits": "There is no silicon channel, gate metal or fixed charge, and the layer was put at the interface by hand. The potentials have no explicit long-range electrostatics. PET-MAD's energies favour large dipoles more than r²SCAN's do, so it probably exaggerates differences between layers. The slab's free faces can set its gap. The melt's height is fixed by an assumed volume for each oxide, which the added thickness mostly repeats.", "note": "This is one small glass. Its step scatters from glass to glass by 0.6 to 1.2 V, depending on the layer, so only the mean of many is a prediction. A state's shares are as the DFT code divides it among the atoms, and another division would give other shares.", "zero_of_the_shifts": "The blank only adds HfO₂ to HfO₂, which should shift nothing, yet its vacuum step lies 0.26 ± 0.05 V from that of the stack with no layer, for an unknown cause. So the zero of these shifts is unsure by about that much, and those from the blank were mostly more negative than the measured ones.", "threshold_shift_of_all_cells_V": {"mean": -0.417, "standard_error": 0.074, "cells": 127, "mean_from_the_stack_with_no_layer": -0.151}, "r2SCAN": {"vacuum_step_hafnia_less_silica_eV": -2.374, "slab_gap_eV": 3.491, "highest_filled_state_shares": {"Si": 0.05, "O": 0.95, "Hf": 0.0, "Mg": 0.0, "Y": 0.0}, "lowest_empty_state_shares": {"Si": 0.0, "O": 0.38, "Hf": 0.62, "Mg": 0.0, "Y": 0.0}, "threshold_shift_V": 0.232, "largest_force_left_eV_per_angstrom": 0.095, "dopants": {"Mg": {"effective_coordination_number": 4.24, "oxygen_bond_angstrom": 2.053, "share_of_its_oxygens_on_Si": 1.0, "share_of_its_oxygens_on_Hf": 0.0}, "Y": {"effective_coordination_number": 5.21, "oxygen_bond_angstrom": 2.266, "share_of_its_oxygens_on_Si": 0.64, "share_of_its_oxygens_on_Hf": 0.32}}, "Si_O_Si_bridges": 41, "oxygens_on_one_Si": 15, "O_O_bonds": 0}, "structure_from_the_learned_potentials": {"cell_angstrom": [10.5, 10.5, 29.0], "elements": "Si Si O O O Si O Si Si O O Si O O Si O O O O O O Si O O Si Si Si Si O O O Si O O O O Si O Si O O O O O Si O O O Si O O Si O Si O O Si O O O Si O Si O O O O O Si O Si O Hf O Hf O O O O O O O O O Hf Hf Hf Hf O O O O O O O Hf Hf Hf O O O O O Hf Hf O O O O Hf O Hf O O O Hf O Hf Hf O Hf O O Hf O O O O Hf Hf Hf O Hf O O O O O Hf O Hf O O O O Mg Y O O Y Y O Y O O Mg Y O O O O Y O", "tags": "1101001110111000010010110100001001100010000000110111110001011111001110111111111111212121212221121122212222212222121221221212122121211121211112221111111111111111111", "positions_angstrom": [[7.424, 3.04, 10.272], [5.794, 7.591, 9.676], [6.332, 1.3, 5.32], [8.774, 2.156, 10.594], [5.314, 8.679, 8.527], [4.929, 1.329, 6.174], [4.64, 6.552, 10.212], [5.189, 1.303, 10.761], [1.105, 2.101, 13.044], [9.841, 3.925, 7.047], [4.285, 2.313, 11.674], [8.052, 0.258, 15.51], [6.199, 2.096, 9.762], [1.359, 10.039, 5.566], [8.41, 9.022, 7.514], [3.289, 8.158, 5.747], [5.456, 6.79, 6.543], [4.55, 4.438, 13.131], [3.045, 9.826, 7.759], [9.927, 9.384, 7.085], [1.963, 8.706, 12.106], [8.284, 3.799, 7.508], [3.226, 4.554, 10.722], [8.846, 1.664, 15.856], [10.483, 0.13, 6.212], [9.531, 5.898, 11.702], [7.74, 1.018, 6.094], [6.879, 6.454, 7.238], [4.402, 2.863, 6.254], [0.426, 1.409, 7.082], [0.575, 1.894, 11.472], [3.821, 6.833, 6.526], [3.861, 0.31, 5.483], [5.217, 1.946, 15.342], [6.084, 0.657, 11.919], [8.003, 7.577, 6.909], [0.567, 2.962, 7.473], [3.082, 6.84, 8.004], [10.222, 2.932, 10.502], [7.867, 2.301, 7.081], [8.279, 9.181, 9.106], [9.19, 0.723, 5.34], [6.716, 6.516, 8.857], [3.444, 5.372, 5.899], [4.472, 10.071, 8.533], [1.948, 3.514, 6.899], [4.477, 0.228, 17.489], [4.288, 0.18, 10.021], [2.856, 9.693, 6.129], [6.854, 3.852, 11.539], [2.609, 7.009, 15.058], [3.356, 5.779, 9.406], [6.416, 8.082, 11.1], [5.072, 0.47, 15.939], [8.104, 3.951, 9.1], [0.556, 2.949, 9.091], [3.469, 4.04, 6.849], [2.249, 3.242, 12.955], [7.447, 10.14, 6.876], [8.076, 10.097, 18.666], [1.318, 7.581, 11.137], [10.406, 2.736, 13.933], [9.171, 2.967, 14.936], [1.414, 0.566, 13.398], [3.98, 4.497, 8.354], [5.157, 0.792, 7.707], [2.079, 6.605, 10.156], [9.019, 9.44, 11.672], [3.522, 3.734, 12.045], [7.414, 4.981, 6.813], [9.165, 8.502, 10.352], [8.921, 6.882, 10.51], [7.575, 6.634, 19.552], [4.234, 8.184, 18.07], [7.573, 1.318, 19.555], [9.387, 7.008, 16.248], [0.315, 10.01, 18.587], [2.307, 4.461, 16.262], [8.416, 5.916, 12.877], [2.636, 0.166, 19.43], [4.148, 5.406, 17.815], [9.461, 2.315, 19.876], [2.444, 9.549, 23.672], [5.95, 7.97, 20.007], [2.441, 2.865, 22.146], [2.487, 3.995, 18.18], [5.941, 8.114, 22.152], [9.414, 8.643, 17.615], [4.192, 6.711, 21.666], [5.877, 5.451, 19.673], [9.443, 9.546, 23.676], [7.691, 9.233, 21.859], [2.441, 1.489, 23.619], [9.073, 9.622, 15.961], [5.953, 2.662, 20.03], [4.194, 0.2, 23.243], [2.353, 9.215, 18.009], [9.476, 3.55, 18.012], [2.442, 6.74, 23.621], [0.692, 9.233, 21.856], [0.695, 6.712, 21.665], [7.559, 0.358, 13.987], [0.692, 3.983, 21.853], [5.942, 2.866, 22.146], [7.693, 0.199, 23.245], [2.44, 4.298, 23.673], [7.69, 6.713, 21.665], [0.43, 5.034, 18.312], [4.191, 1.462, 21.662], [7.692, 5.449, 23.245], [0.694, 1.461, 21.66], [9.442, 2.865, 22.146], [9.469, 7.533, 19.824], [5.943, 4.294, 23.675], [5.82, 0.159, 19.72], [4.192, 5.449, 23.247], [7.693, 1.461, 21.662], [6.041, 9.28, 18.29], [0.693, 5.449, 23.244], [9.442, 6.736, 23.619], [0.85, 1.22, 19.503], [4.192, 3.983, 21.858], [2.414, 7.906, 19.991], [9.442, 8.115, 22.15], [2.46, 2.618, 20.004], [4.195, 9.236, 21.855], [9.442, 1.485, 23.615], [8.219, 4.962, 18.71], [2.443, 8.116, 22.149], [4.224, 1.43, 19.467], [0.693, 0.2, 23.242], [4.504, 9.934, 14.866], [4.179, 6.643, 19.451], [0.812, 2.501, 17.978], [5.941, 9.543, 23.68], [6.645, 10.442, 16.404], [9.443, 4.296, 23.673], [2.522, 5.378, 19.725], [5.981, 4.064, 18.191], [6.288, 4.847, 16.422], [0.865, 6.586, 19.575], [5.943, 1.483, 23.613], [7.693, 3.983, 21.856], [5.939, 6.734, 23.621], [1.939, 9.719, 16.247], [0.503, 10.146, 11.82], [2.604, 9.171, 14.318], [7.562, 2.597, 18.006], [0.96, 7.616, 17.802], [7.813, 5.8, 15.18], [0.869, 6.095, 16.053], [7.438, 7.774, 17.879], [6.178, 5.914, 12.176], [4.249, 2.885, 18.076], [0.319, 8.604, 10.21], [7.211, 9.69, 12.338], [4.236, 5.514, 15.389], [0.388, 6.67, 12.164], [10.003, 4.418, 11.149], [9.589, 4.153, 16.017], [5.971, 6.485, 14.219], [6.177, 2.329, 13.447], [7.839, 3.536, 14.251]]}, "structure_after_r2SCAN": {"cell_angstrom": [10.5, 10.5, 29.0], "elements": "Si Si O O O Si O Si Si O O Si O O Si O O O O O O Si O O Si Si Si Si O O O Si O O O O Si O Si O O O O O Si O O O Si O O Si O Si O O Si O O O Si O Si O O O O O Si O Si O Hf O Hf O O O O O O O O O Hf Hf Hf Hf O O O O O O O Hf Hf Hf O O O O O Hf Hf O O O O Hf O Hf O O O Hf O Hf Hf O Hf O O Hf O O O O Hf Hf Hf O Hf O O O O O Hf O Hf O O O O Mg Y O O Y Y O Y O O Mg Y O O O O Y O", "tags": "1101001110111000010010110100001001100010000000110111110001011111001110111111111111212121212221121122212222212222121221221212122121211121211112221111111111111111111", "positions_angstrom": [[7.448, 2.989, 10.22], [5.79, 7.596, 9.66], [6.332, 1.3, 5.32], [8.792, 2.103, 10.559], [5.314, 8.679, 8.527], [4.929, 1.329, 6.174], [4.601, 6.609, 10.194], [5.258, 1.263, 10.691], [1.274, 1.96, 12.873], [9.841, 3.925, 7.047], [4.393, 2.253, 11.647], [8.245, 0.208, 15.31], [6.22, 2.079, 9.668], [1.359, 10.039, 5.566], [8.41, 9.022, 7.514], [3.289, 8.158, 5.747], [5.456, 6.79, 6.543], [4.666, 4.358, 13.095], [3.045, 9.826, 7.759], [9.927, 9.384, 7.085], [2.082, 8.586, 11.879], [8.284, 3.799, 7.508], [3.385, 4.542, 10.716], [9.044, 1.613, 15.708], [10.483, 0.13, 6.212], [9.568, 5.842, 11.61], [7.74, 1.018, 6.094], [6.879, 6.454, 7.238], [4.402, 2.863, 6.254], [0.426, 1.409, 7.082], [0.649, 1.786, 11.343], [3.821, 6.833, 6.526], [3.861, 0.31, 5.483], [5.313, 1.806, 15.144], [6.22, 0.615, 11.78], [8.003, 7.577, 6.909], [0.567, 2.962, 7.473], [3.082, 6.84, 8.004], [10.242, 2.868, 10.482], [7.867, 2.301, 7.081], [8.279, 9.181, 9.106], [9.19, 0.723, 5.34], [6.716, 6.516, 8.857], [3.444, 5.372, 5.899], [4.472, 10.071, 8.533], [1.948, 3.514, 6.899], [4.618, -0.011, 17.172], [4.282, 0.166, 10.02], [2.856, 9.693, 6.129], [6.88, 3.801, 11.479], [2.79, 6.895, 14.726], [3.377, 5.752, 9.371], [6.458, 8.054, 11.073], [5.249, 0.303, 15.656], [8.104, 3.951, 9.1], [0.556, 2.949, 9.091], [3.469, 4.04, 6.849], [2.342, 3.166, 12.837], [7.447, 10.14, 6.876], [8.269, 9.861, 18.355], [1.334, 7.47, 10.996], [10.553, 2.53, 13.749], [9.327, 2.871, 14.695], [1.656, 0.438, 13.17], [3.98, 4.497, 8.354], [5.157, 0.792, 7.707], [1.983, 6.381, 10.062], [9.114, 9.34, 11.621], [3.644, 3.677, 11.997], [7.414, 4.981, 6.813], [9.199, 8.433, 10.284], [8.957, 6.806, 10.408], [7.764, 6.423, 19.162], [4.432, 7.946, 17.687], [7.745, 1.094, 19.196], [9.61, 6.917, 15.912], [0.518, 9.795, 18.233], [2.45, 4.343, 15.951], [8.453, 5.873, 12.77], [2.808, -0.043, 19.078], [4.326, 5.18, 17.499], [9.647, 2.089, 19.505], [2.633, 9.32, 23.293], [6.144, 7.761, 19.636], [2.631, 2.636, 21.767], [2.631, 3.795, 17.835], [6.13, 7.884, 21.773], [9.618, 8.479, 17.282], [4.381, 6.481, 21.287], [6.069, 5.249, 19.321], [9.632, 9.316, 23.297], [7.88, 9.003, 21.48], [2.63, 1.26, 23.24], [9.262, 9.546, 15.68], [6.118, 2.443, 19.675], [4.383, -0.03, 22.864], [2.566, 9.013, 17.648], [9.65, 3.325, 17.654], [2.631, 6.51, 23.242], [0.881, 9.003, 21.477], [0.884, 6.482, 21.286], [7.735, 0.384, 13.81], [0.881, 3.753, 21.474], [6.131, 2.636, 21.767], [7.882, -0.031, 22.866], [2.629, 4.068, 23.294], [7.88, 6.483, 21.286], [0.579, 4.787, 18.046], [4.38, 1.232, 21.283], [7.882, 5.22, 22.866], [0.884, 1.231, 21.281], [9.631, 2.635, 21.767], [9.652, 7.33, 19.44], [6.132, 4.064, 23.296], [6.001, -0.054, 19.351], [4.381, 5.22, 22.868], [7.882, 1.231, 21.282], [6.218, 9.057, 17.934], [0.882, 5.219, 22.865], [9.632, 6.506, 23.24], [1.034, 1.014, 19.129], [4.382, 3.754, 21.479], [2.615, 7.701, 19.629], [9.631, 7.885, 21.771], [2.629, 2.406, 19.641], [4.384, 9.006, 21.476], [9.631, 1.255, 23.236], [8.395, 4.768, 18.31], [2.632, 7.886, 21.77], [4.395, 1.21, 19.098], [0.882, -0.03, 22.863], [4.779, 9.749, 14.554], [4.363, 6.429, 19.094], [0.999, 2.285, 17.6], [6.131, 9.314, 23.301], [6.832, 10.345, 16.169], [9.632, 4.066, 23.294], [2.703, 5.178, 19.373], [6.137, 3.84, 17.861], [6.443, 4.632, 16.11], [1.051, 6.382, 19.198], [6.132, 1.254, 23.234], [7.882, 3.754, 21.477], [6.128, 6.505, 23.242], [2.128, 9.567, 15.91], [0.616, 10.056, 11.64], [2.841, 9.032, 14.003], [7.708, 2.395, 17.693], [1.192, 7.397, 17.438], [7.951, 5.737, 15.009], [1.049, 5.961, 15.633], [7.602, 7.552, 17.475], [6.232, 5.878, 12.065], [4.4, 2.671, 17.731], [0.347, 8.506, 10.076], [7.299, 9.636, 12.256], [4.405, 5.422, 15.162], [0.403, 6.641, 12.094], [10.048, 4.344, 11.152], [9.777, 4.082, 15.721], [6.096, 6.474, 14.089], [6.31, 2.284, 13.305], [8.01, 3.44, 14.018]]}, "run_times": ["melt and quench of 2 cells with the learned potential PET-MAD, 64 runs (163 atoms): 2,088 to 6,359 s each on 4 vCPUs (AMD EPYC, Intel Xeon).", "r²SCAN relaxation, 127 runs (163 atoms): 118 to 863 s each on 16 vCPUs (AMD EPYC, Intel Xeon).", "HSE06 single point, 4 runs (163 atoms): 732 to 803 s each on 16 vCPUs (AMD EPYC, Intel Xeon)."]}